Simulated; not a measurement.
{"formula": "Sb2O5", "space_group": "C2/c", "property": "relaxed structure and ground state", "method": {"name": "rVV10", "program": "VASP 6.6.1", "in_general": "The crystal is relaxed with density functional theory in VASP, a plane-wave PAW code, using rVV10, a nonlocal van der Waals functional, with spin. DFT starts from a learned potential's guess (PET-MAD or PET-OMat) where that lies near the starting structure, and from the starting structure too where the guess goes far. A few collinear magnetic orders are tried wherever a moment survives, and the relaxation keeps the starting symmetry unless such an order lowers it. All this is at 0 K, for perfectly ordered crystals, without zero-point energy, spin–orbit coupling or a Hubbard U. VASP gives the energies, forces and stresses, and our own optimiser moves the atoms and the cell, with the stress corrected for the finite cutoff.", "caveats": ["This is the usual monoclinic Sb₂O₅. An early report has it as cubic."]}, "structure": {"cell": {"a": 12.947, "b": 4.902, "c": 5.535, "beta": 103.66}, "sites": [["Sb", "8f", 0.1373, 0.2397, 0.2791], ["O", "4e", 0, 0.4254, 0.25], ["O", "8f", 0.0998, 0.0903, 0.9438], ["O", "8f", 0.2024, 0.4191, 0.624]], "relaxed_in": "rVV10", "starting_structure": "a measured one from the Crystallography Open Database", "before_relaxation": {"space_group": "C2/c", "cell": {"a": 12.646, "b": 4.782, "c": 5.425, "beta": 103.91}, "sites": [["Sb", "8f", 0.1378, 0.2409, 0.2798], ["O", "4e", 0, 0.4194, 0.25], ["O", "8f", 0.1029, 0.0853, 0.949], ["O", "8f", 0.2029, 0.4201, 0.6248]]}}, "values": {"volume_Å3_per_atom": 12.19, "density_g_per_cm3": 6.29, "formation_energy_eV_per_atom": -1.328, "band_gap_eV": 0.34, "least_direct_gap_eV": 0.41, "magnetic_order": "none"}, "measured": ["Measured at an unlisted temperature: a = 12.646 Å, b = 4.782 Å, c = 5.425 Å and β = 103.91° (Jansen, Acta Crystallographica B, 1979; COD 9011205). The relaxed volume is 7.2% larger. In the measured cell, the relaxed fractional coordinates put every atom within 0.05 Å of its measured place."], "notes_on_the_results": {"notes": ["Relaxed Sb₂O₅: space group C2/c, 14 atoms in the primitive cell, 12.19 Å³ per atom, 6.29 g/cm³", "Neighbours: Sb has 6 O at 1.95 to 2.16 Å [SbO₆ octahedron, uneven bonds, angles 77 to 96°]. O1 has 2 Sb at 1.97 Å (125° apart). O2 has 2 Sb at 1.95 and 1.97 Å (136° apart). O3 has 3 Sb (1 at 2.09, 1 at 2.14 and 1 at 2.16 Å). The shortest Sb–Sb distance is 3.34 Å.", "Formation energy: −1.328 eV per atom, from rhombohedral Sb (space group R-3m) and O₂ molecules.", "Magnetism: no moments survive from a start with parallel spins.", "Band gap (rVV10): 0.34 eV, indirect, from a point near k = (0.3, 0, −0.16) to Γ. At their nearest, the two edges' k-points lie 0.21 Å⁻¹ apart. The least direct gap is 0.41 eV, at Γ. Here k is in the reciprocal axes of the conventional cell."]}, "run_times": {"this_calculation": ["VASP, rVV10 single point, 2 runs (14 atoms): 83 s (36 k-points, spin-polarised, light settings) and 1.9 min (120 k-points) on 16 vCPUs (Intel Xeon).", "The learned potential PET-OMat, finite-difference Hessian to precondition DFT's relaxation (14 atoms): 18 s on 4 vCPUs (AMD EPYC).", "VASP, rVV10 relaxation (14 atoms, 60 k-points, 4 steps): 4.3 min on 16 vCPUs (AMD EPYC).", "VASP, rVV10 single point with band energies (14 atoms, 120 k-points, bands at 286 k-points): 7.2 min on 16 vCPUs (Intel Xeon).", "Together these used 4.0 vCPU-hours."]}}